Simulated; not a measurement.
{"formula": "La3Co3Bi", "space_group": "P2_1/m", "property": "altermagnetism and spin splitting", "method": {"name": "r²SCAN", "program": "dft", "known_error": "Its classing of a given order agreed with a second analysis for all 137 antiferromagnets in our tests, so it is as sure as the calculated order and structure."}, "notes": ["The values leave out spin–orbit coupling.", "The remaining notes are on the crystal's structure and ground state.", "r²SCAN puts the magnetic metals Cr, Fe and Co too low in energy beside many of their compounds, so one that has been made can seem unstable, most of all where that element is among its competing phases.", "r²SCAN can give a metal moments that are too large, or that the real one lacks, and can choose the wrong order."], "values": {"is_altermagnet": false, "largest_spin_moment_within_a_sphere_μB": 1.73}, "structure": {"cell": {"a": 9.576, "b": 4.393, "c": 9.73, "beta": 119.05}, "sites": [["La", "2e", 0.0688, 0.25, 0.3861], ["La", "2e", 0.3109, 0.25, 0.9347], ["La", "2e", 0.6174, 0.25, 0.6855], ["Co", "2e", 0.1355, 0.25, 0.138], ["Co", "2e", 0.8675, 0.25, 0.0131], ["Co", "2e", 0.9722, 0.25, 0.8499], ["Bi", "2e", 0.6667, 0.25, 0.3308]], "relaxed_in": "r²SCAN", "starting_structure": "a calculated one from the Alexandria database"}, "ground_state": {"method": "r²SCAN", "program": "dft", "energy_above_hull_meV_per_atom": 116, "magnetic_order": "antiferromagnetic"}, "notes_on_the_results": {"notes": ["In the calculated order, spins are parallel out to 7.12 Å, and opposed in all of the Co2–Co2 pairs at 7.26 Å and in all of the Co3–Co3 pairs at 7.42 Å. An element's sites are numbered as they come in the structure. The real crystal's pattern can be another.", "It isn't an altermagnet, since a translation takes one spin's atoms to the other's, which makes the two spins' bands the same at every k-point. None of the orders that were searched is one.", "The remaining notes are on the crystal's structure and ground state.", "The crystal's relaxation began in space group P6_3/m with 14 atoms in the primitive cell, and didn't keep that symmetry."]}}